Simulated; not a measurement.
{"title": "SiH₄(g) + Cl* → SiH₃* + HCl(g), at a surface Si atom that is rebonded to a step on Cl-covered Si(001)-2×1 with rebonded SB steps", "sort": "exchange with a surface group", "process": "epitaxy on Si from the vapour, or its doping, pretreatment or contamination", "equation": "SiH₄(g) + Cl* → SiH₃* + HCl(g)", "surface": "Cl-covered Si(001)-2×1 with rebonded SB steps: a strip of the top layer, three dimers long, that repeats every eight surface spacings. The steps cross its dimer rows, and the lower terrace's first atoms are bonded to their edges. Each dangling bond bears Cl. The site is a surface Si atom that is rebonded to a step. In the equation, * marks a group on the surface.", "molecules": ["silane"], "series": [{"series": "exchange with a surface group, as the face changes (reaction: SiH₄(g) + Cl* → SiH₃* + HCl(g); crystal: Si; cover of the other sites: Cl)", "what_changes": "the face", "here": "(001)-2×1 with rebonded SB steps, at a surface Si atom that is rebonded to a step"}, {"series": "exchange with a surface group, as the reaction changes (crystal: Si; face: (001)-2×1 with rebonded SB steps; cover of the other sites: Cl; at a surface Si atom that is rebonded to a step)", "what_changes": "the reaction", "here": "SiH₄(g) + Cl* → SiH₃* + HCl(g)"}], "method": {"slab": "The slab has 7 atomic layers, and was built at the bulk's r²SCAN+rVV10 lattice constants. Its lowest two layers are held, as is the underside's ending of H. The top's reconstruction and cover were chosen, and weren't tested against others. For this record DFT relaxed all but the 128 held atoms of the slab's 296 (Si₂₀₄H₆₄Cl₂₈), in a periodic cell of 15.37 by 30.75 Å at 90° (4.73 nm²) that is 25 Å high.", "dft": "Plane-wave PAW DFT in our DFT code, with a cutoff of 510 eV (around which the plane waves fade out), the single k-point (0.25, 0.25), Gaussian smearing of 0.02 eV and a dipole correction. Each gas is one molecule in a box, at the same cutoff. Structures were converged on r²SCAN+rVV10's own forces, to 0.03 eV/Å unless a doubt says otherwise, by our optimiser, in which a learned potential only chooses the next point. Each energy is then a single point with a search for lower electronic states, magnetic ones included. The values in HSE06-D3(BJ), rev-vdW-DF2, RPBE and ωB97M-V are such single points on r²SCAN+rVV10's structures, and not those methods' own minima or saddles. RPBE has no dispersion term, so can put a state that dispersion binds, as it does a large adsorbed molecule, far too high.", "search": "Paths were searched with the potential PET-MAD (PET-MAD-S 1.6, learned from r²SCAN without spin), with D3(BJ) added. From 1 choice of reacting atoms it relaxed 98 poses with the bonds half made, tried to climb from 4 of them to saddles, and drove the bonds from 10 other starts, and found 10 paths, repeats included. 3 of the lowest paths were then tried in DFT. The record gives one that runs downhill from the gas if there is one, and otherwise the lowest, preferring those without side reactions. Each saddle has a negative curvature in DFT, and was followed down on both sides. A lower path, or another reaction altogether, may exist. Any barrier between the gas and the path's start wasn't searched for in DFT.", "clusters": "A value “on a cluster” is the slab's in ωB97M-V, plus the named method's less ωB97M-V's on H13ClSi5, which is cut from each structure around the reacting atoms, with H on its 9 cut bonds. A gas is its own cluster. Those runs are our DFT code's, all-electron and scalar-relativistic, with the functionals in x2c-TZVPPall with added diffuse functions, and with no counterpoise correction. CCSD(T) is on restricted Hartree–Fock orbitals, with a frozen core and frozen natural orbitals, in x2c-TZVPPall, and MP2 adds the step to x2c-QZVPPall with diffuse functions, without extrapolating. Whatever the cluster leaves out, such as most of a molecule's binding by dispersion, stays the hybrid's. As a test of the cut, the change from r²SCAN+rVV10 to ωB97M-V in the barrier differs by 0.10 eV between cluster and slab, or 5% of that value.", "zero_point_terms": "They are harmonic, from the vibrations of 10 atoms at and around the reacting bonds, with all the others held. Each is for r²SCAN+rVV10's own states, and needn't suit a method whose value is between others.", "warnings": "The optimiser's points go through the program's interface for dynamics, which can warn of a trajectory's energy whenever the search jumps to an unrelated structure. A real change of electronic state at a given structure shows against its single point, and is then listed as a doubt."}, "known_errors": ["This sort of step hasn't been checked against measurements. Where 17 of our saddles' energies from the gas were set against experiments, mostly for small molecules on silicon and metals, r²SCAN+rVV10 was off by 0.38 eV on average (70% of their mean size), and too low in 16. On the same structures the error was 0.30 eV (55%) in rev-vdW-DF2, 0.28 eV (51%) in RPBE.", "In 94 random steps of this kind, a second search with two to four times the tries found a path more than 0.1 eV lower, or one with no barrier, in 6, where barriers averaged 1.0 eV. Six slower ones hadn't ended, and neither search can find a mechanism that wasn't among its routes.", "On our structures, mostly of non-metals, VASP's single points repeated 133 of r²SCAN+rVV10's barriers to 0.008 eV on average (1% of their mean size), and 159 reaction energies to 0.012 eV (1%). A finer k-mesh moved such values by under 0.01 eV on average (under 1%), and by 0.17 eV at most.", "Energies are electronic ones, extrapolated to no smearing, with no zero-point, thermal or entropy terms and no spin–orbit coupling. They hold for this slab and coverage, and the slab's size wasn't varied for this case."], "reacting_bonds": {"site_and_mechanism": "the two bonds swap partners", "bonds_to_form": ["Si297–Si23", "H298–Cl295"], "bonds_to_break": ["Si297–H298", "Si23–Cl295"]}, "outcome": "One saddle was found on the path.", "values": [{"quantity": "barrier", "definition": "The energy of the saddle less that of the path's start.", "eV": {"r²SCAN+rVV10": 1.86, "CCSD(T) on a cluster": 2.07, "HSE06-D3(BJ)": 1.82, "rev-vdW-DF2": 1.73, "RPBE": 2.17, "ωB97M-V": 2.04}, "agreement": "The slab's 4 methods with dispersion span 0.31 eV, or 17% of r²SCAN+rVV10's value.", "zero_point_term_to_add_eV": {"r²SCAN+rVV10": -0.08}}, {"quantity": "saddle's energy from the gas", "definition": "The energy of the saddle less that of the reactants apart. It's negative where the saddle lies below the gas's level.", "eV": {"r²SCAN+rVV10": 1.61, "CCSD(T) on a cluster": 1.76, "HSE06-D3(BJ)": 1.5, "rev-vdW-DF2": 1.5, "RPBE": 2.42, "ωB97M-V": 1.72}, "agreement": "The slab's 4 methods with dispersion agree on the sign, and span 0.22 eV, or 14% of r²SCAN+rVV10's value. RPBE, without dispersion, has the same sign as r²SCAN+rVV10.", "zero_point_term_to_add_eV": {"r²SCAN+rVV10": -0.03}}, {"quantity": "reverse barrier", "definition": "The energy of the saddle less that of the path's end.", "eV": {"r²SCAN+rVV10": 1.07, "CCSD(T) on a cluster": 1.3, "HSE06-D3(BJ)": 1.12, "rev-vdW-DF2": 0.96, "RPBE": 1.1, "ωB97M-V": 1.22}, "agreement": "The slab's 4 methods with dispersion span 0.26 eV, or 24% of r²SCAN+rVV10's value.", "zero_point_term_to_add_eV": {"r²SCAN+rVV10": -0.08}}, {"quantity": "largest rise", "definition": "Each method's own largest rise from one state to a later one, between the reactants and the products, among the states that it calculated. In r²SCAN+rVV10 it's from the path's start to the saddle.", "eV": {"r²SCAN+rVV10": 1.86, "CCSD(T) on a cluster": 2.07, "HSE06-D3(BJ)": 1.82, "rev-vdW-DF2": 1.73, "RPBE": 2.42, "ωB97M-V": 2.04}, "agreement": "The slab's 4 methods with dispersion span 0.31 eV, or 17% of r²SCAN+rVV10's value.", "zero_point_term_to_add_eV": {"r²SCAN+rVV10": -0.08}}, {"quantity": "adsorption energy", "definition": "The energy of the path's start less that of the reactants apart. It's negative where the gas binds, before it reacts. Only places near the reacting sites were searched.", "eV": {"r²SCAN+rVV10": -0.25, "CCSD(T) on a cluster": -0.31, "HSE06-D3(BJ)": -0.32, "rev-vdW-DF2": -0.23, "RPBE": 0.25, "ωB97M-V": -0.33}, "agreement": "The slab's 4 methods with dispersion agree on the sign, and span 0.10 eV, or 40% of r²SCAN+rVV10's value. RPBE, without dispersion, has the opposite sign to r²SCAN+rVV10.", "zero_point_term_to_add_eV": {"r²SCAN+rVV10": 0.05}}, {"quantity": "reaction energy", "definition": "The energy of the products apart less that of the reactants apart. It's negative where the step releases energy. The surface after was relaxed from this path's end, and may not be in its lowest form.", "eV": {"r²SCAN+rVV10": 0.61, "CCSD(T) on a cluster": 0.53, "HSE06-D3(BJ)": 0.46, "rev-vdW-DF2": 0.57, "RPBE": 0.66, "ωB97M-V": 0.61}, "agreement": "The slab's 4 methods with dispersion agree on the sign, and span 0.15 eV, or 25% of r²SCAN+rVV10's value. RPBE, without dispersion, has the same sign as r²SCAN+rVV10.", "zero_point_term_to_add_eV": {"r²SCAN+rVV10": -0.02}}, {"quantity": "reaction energy before anything leaves", "definition": "The energy of the path's end less that of the reactants apart.", "eV": {"r²SCAN+rVV10": 0.55, "CCSD(T) on a cluster": 0.46, "HSE06-D3(BJ)": 0.38, "rev-vdW-DF2": 0.54, "RPBE": 1.32, "ωB97M-V": 0.5}, "agreement": "The slab's 4 methods with dispersion agree on the sign, and span 0.17 eV, or 31% of r²SCAN+rVV10's value. RPBE, without dispersion, has the same sign as r²SCAN+rVV10.", "zero_point_term_to_add_eV": {"r²SCAN+rVV10": 0.04}}, {"quantity": "desorption energy of what leaves", "definition": "The energy of the products apart less that of the path's end. It includes the surface's relaxation afterwards, and no barrier to it was searched for.", "eV": {"r²SCAN+rVV10": 0.07, "CCSD(T) on a cluster": 0.07, "HSE06-D3(BJ)": 0.07, "rev-vdW-DF2": 0.03, "RPBE": -0.66, "ωB97M-V": 0.11}, "agreement": "The slab's 4 methods with dispersion agree on the sign, and span 0.08 eV. RPBE, without dispersion, has the opposite sign to r²SCAN+rVV10.", "zero_point_term_to_add_eV": {"r²SCAN+rVV10": -0.06}}], "rate_constants": {"about": "log₁₀ of rates in s⁻¹ over one saddle at one site, by harmonic transition-state theory. Each takes its method's energies, and r²SCAN+rVV10's quantum vibrations of the atoms that the zero-point terms cover, with those under 50 cm⁻¹ raised to that. The spread is that of the methods with dispersion. It isn't the whole error, since tunnelling, other paths, anharmonic motion and the other atoms' entropy are left out. None is given where a barrier is too low for the theory, or from a molecule that the method binds by under 3kT. They haven't been checked against measurements, and aren't rates of growth or etching.", "tables": [{"of": "From the gas over the saddle. It's for a free site and an ideal gas at 1 Torr, and holds while adsorbed molecules mostly desorb again. None is given where they would mostly fill the site.", "rates": [{"celsius": 400, "log10_per_second": {"r²SCAN+rVV10": -8.8, "CCSD(T) on a cluster": -9.9, "HSE06-D3(BJ)": -8.0, "rev-vdW-DF2": -8.0, "RPBE": -14.9, "ωB97M-V": -9.6}, "spread_in_decades": 1.9}, {"celsius": 600, "log10_per_second": {"r²SCAN+rVV10": -6.0, "CCSD(T) on a cluster": -6.8, "HSE06-D3(BJ)": -5.3, "rev-vdW-DF2": -5.3, "RPBE": -10.6, "ωB97M-V": -6.5}, "spread_in_decades": 1.5}, {"celsius": 800, "log10_per_second": {"r²SCAN+rVV10": -4.1, "CCSD(T) on a cluster": -4.8, "HSE06-D3(BJ)": -3.6, "rev-vdW-DF2": -3.6, "RPBE": -7.9, "ωB97M-V": -4.6}, "spread_in_decades": 1.2}, {"celsius": 1000, "log10_per_second": {"r²SCAN+rVV10": -2.8, "CCSD(T) on a cluster": -3.4, "HSE06-D3(BJ)": -2.3, "rev-vdW-DF2": -2.3, "RPBE": -6.0, "ωB97M-V": -3.2}, "spread_in_decades": 1.1}]}, {"of": "From the path's start over the saddle. The molecule can desorb instead, so this doesn't rank gases by how readily they react.", "rates": [{"celsius": 400, "log10_per_second": {"r²SCAN+rVV10": -1.1, "CCSD(T) on a cluster": -2.7, "HSE06-D3(BJ)": -0.8, "rev-vdW-DF2": -0.2, "RPBE": null, "ωB97M-V": -2.5}, "spread_in_decades": 2.5}, {"celsius": 600, "log10_per_second": {"r²SCAN+rVV10": null, "CCSD(T) on a cluster": 0.7, "HSE06-D3(BJ)": 2.2, "rev-vdW-DF2": null, "RPBE": null, "ωB97M-V": 0.9}}, {"celsius": 800, "log10_per_second": {"r²SCAN+rVV10": null, "CCSD(T) on a cluster": null, "HSE06-D3(BJ)": null, "rev-vdW-DF2": null, "RPBE": null, "ωB97M-V": 3.1}}]}]}, "states": {"about": "All of these are r²SCAN+rVV10's, unless a key names another method. An atom's number is its place in the cell, and a bonded neighbour is any atom within about 1.3 times the sum of the covalent radii, which at a saddle can be a mere contact. Energies count from the surface before the step, with any arriving gas far away. An imaginary wavenumber is from DFT's curvature along a direction that the optimiser's model gave, so its size is a lower limit. Stiff vibrations are the harmonic ones above 1300 cm⁻¹, of the atoms around the reacting bonds alone. Bader's charges are left out where their basins were doubtful, and on a slab with covalent bonds between like atoms, where their signs can mislead. Löwdin's are on another scale, and are too positive by the electrons that their orbitals miss, as their mean shows. A slab's gap and edges are those of the whole thin slab at its k-points, surface states and underside included, so they aren't the material's own. Those points omit Γ, so they can overstate even the slab's gap, and serve only to compare states. Where a molecule has no bound empty level, its LUMO is a state of its box. The dipole is the whole cell's, and is positive where its positive end is on top.", "in_order": [{"state": "the surface before the step", "is": "a minimum", "lengths_Å": {"Si23–Cl295": 2.06}, "bonded_neighbours_Å": {"Si23": "Cl295 2.06, Si55 2.39, Si54 2.40, Si27 2.51", "Cl295": "Si23 2.06"}, "loewdin_charges_e": {"Si23": 0.4, "Cl295": -0.2, "mean of all atoms": 0.04}, "gap_eV": {"r²SCAN+rVV10": 1.31, "HSE06-D3(BJ)": 1.76}, "band_edges_from_the_vacuum_eV": {"r²SCAN+rVV10": {"highest_filled": -6.2, "lowest_empty": -4.89}, "HSE06-D3(BJ)": {"highest_filled": -6.53, "lowest_empty": -4.76}}, "dipole_e_Å": -2.15}, {"state": "the arriving gas", "is": "a molecule of SiH₄", "lengths_Å": {"Si297–H298": 1.48}, "stiff_vibrations_per_cm": [2237, 2242, 2243, 2244], "bonded_neighbours_Å": {"Si297": "H300 1.48, H299 1.48, H298 1.48, H301 1.48", "H298": "Si297 1.48"}, "loewdin_charges_e": {"Si297": 0.56, "H298": -0.08, "mean of all atoms": 0.05}, "homo_lumo_gap_eV": {"r²SCAN+rVV10": 8.81, "HSE06-D3(BJ)": 9.0}}, {"state": "the path's start", "is": "a minimum", "energy_eV": -0.25, "lengths_Å": {"Si297–Si23": 4.52, "H298–Cl295": 3.31, "Si297–H298": 1.49, "Si23–Cl295": 2.07}, "stiff_vibrations_per_cm": [2182, 2238, 2245, 2247], "bonded_neighbours_Å": {"Si23": "Cl295 2.07, Si55 2.38, Si54 2.39, Si27 2.52", "Cl295": "Si23 2.07", "Si297": "H300 1.48, H299 1.48, H301 1.48, H298 1.49", "H298": "Si297 1.49"}, "loewdin_charges_e": {"Si23": 0.4, "Cl295": -0.19, "Si297": 0.54, "H298": -0.12, "mean of all atoms": 0.04}, "gap_eV": {"r²SCAN+rVV10": 1.31, "HSE06-D3(BJ)": 1.76}, "dipole_e_Å": -2.13}, {"state": "the saddle", "is": "a saddle", "energy_eV": 1.61, "lengths_Å": {"Si297–Si23": 2.57, "H298–Cl295": 1.83, "Si297–H298": 1.74, "Si23–Cl295": 2.9}, "angles_deg": {"H298–Si297–Si23": 42, "Cl295–Si23–Si297": 79, "Si297–H298–Cl295": 155, "Si23–Cl295–H298": 34}, "imaginary_wavenumber_per_cm": 554, "stiff_vibrations_per_cm": [1412, 2227, 2253, 2263], "bonded_neighbours_Å": {"Si23": "H298 1.72, Si55 2.37, Si54 2.38, Si27 2.49, Si297 2.57", "Cl295": "none", "Si297": "H301 1.48, H299 1.48, H300 1.48, H298 1.74, Si23 2.57", "H298": "Si23 1.72, Si297 1.74"}, "loewdin_charges_e": {"Si23": 0.24, "Cl295": -0.46, "Si297": 0.59, "H298": 0.08, "mean of all atoms": 0.04}, "gap_eV": {"r²SCAN+rVV10": 1.3, "HSE06-D3(BJ)": 1.74}, "dipole_e_Å": -1.92}, {"state": "the path's end", "is": "a minimum", "energy_eV": 0.55, "lengths_Å": {"Si297–Si23": 2.35, "H298–Cl295": 1.31, "Si297–H298": 3.48, "Si23–Cl295": 3.66}, "stiff_vibrations_per_cm": [2190, 2214, 2255, 2572], "bonded_neighbours_Å": {"Si23": "Si297 2.35, Si55 2.40, Si54 2.41, Si27 2.49", "Cl295": "H298 1.31", "Si297": "H300 1.48, H299 1.49, H301 1.49, Si23 2.35", "H298": "Cl295 1.31"}, "loewdin_charges_e": {"Si23": 0.05, "Cl295": -0.18, "Si297": 0.42, "H298": 0.23, "mean of all atoms": 0.04}, "gap_eV": {"r²SCAN+rVV10": 1.32, "HSE06-D3(BJ)": 1.77}, "dipole_e_Å": -2.02}, {"state": "the surface after the step", "is": "a minimum", "lengths_Å": {"Si297–Si23": 2.35}, "stiff_vibrations_per_cm": [2214, 2231, 2241], "bonded_neighbours_Å": {"Si23": "Si297 2.35, Si55 2.39, Si54 2.41, Si27 2.50", "Si297": "H299 1.48, H300 1.48, H301 1.48, Si23 2.35"}, "loewdin_charges_e": {"Si23": 0.04, "Si297": 0.43, "mean of all atoms": 0.04}, "gap_eV": {"r²SCAN+rVV10": 1.31, "HSE06-D3(BJ)": 1.76}, "band_edges_from_the_vacuum_eV": {"r²SCAN+rVV10": {"highest_filled": -6.16, "lowest_empty": -4.85}, "HSE06-D3(BJ)": {"highest_filled": -6.48, "lowest_empty": -4.72}}, "dipole_e_Å": -2.04}, {"state": "the leaving gas", "is": "a molecule of HCl", "lengths_Å": {"H298–Cl295": 1.28}, "stiff_vibrations_per_cm": [2969], "bonded_neighbours_Å": {"Cl295": "H298 1.28", "H298": "Cl295 1.28"}, "loewdin_charges_e": {"Cl295": -0.19, "H298": 0.28, "mean of all atoms": 0.05}, "homo_lumo_gap_eV": {"r²SCAN+rVV10": 7.77, "HSE06-D3(BJ)": 8.29}}]}, "structures": {"about": "Positions in Å of the reacting groups and the atoms that hold them, with the vacuum along +z. The slab is periodic in its plane, so two bonded atoms may be printed a cell apart. The minima and saddles are r²SCAN+rVV10's.", "the path's start": "Si23 7.71 10.60 13.73; Si27 7.74 13.12 13.62; Si54 5.76 9.87 12.54; Si55 9.61 9.84 12.51; Cl295 7.73 9.79 15.63; Si297 6.30 12.18 17.71; H298 5.94 12.49 16.30; H299 5.74 13.23 18.60; H300 5.74 10.86 18.08; H301 7.78 12.15 17.84", "the saddle": "Si23 7.71 10.72 13.60; Si27 7.74 13.21 13.53; Si54 5.76 9.88 12.53; Si55 9.62 9.85 12.50; Cl295 7.69 7.94 14.42; Si297 7.67 10.96 16.16; H298 7.71 9.69 14.98; H299 6.45 11.78 16.19; H300 7.63 9.86 17.15; H301 8.91 11.76 16.27", "the path's end": "Si23 7.74 10.68 13.81; Si27 7.74 13.15 13.54; Si54 5.79 9.89 12.63; Si55 9.59 9.86 12.53; Cl295 6.00 7.88 15.41; Si297 7.97 10.49 16.14; H298 5.02 8.71 15.62; H299 6.65 10.80 16.75; H300 8.49 9.19 16.63; H301 8.91 11.59 16.49"}, "run_times": ["relaxations with the learned potential PET-MAD and D3(BJ) (296 atoms): 41 s on 8 vCPUs (Intel Xeon).", "search for the step's paths with the learned potential PET-MAD and D3(BJ) (301 atoms): 7,878 s on 16 vCPUs (AMD EPYC).", "r²SCAN+rVV10 relaxation in our DFT code, with the learned potential PET-MAD choosing the steps, 4 runs (296 to 301 atoms): 109 to 342 s each on 16 vCPUs (AMD EPYC).", "a run of our DFT code that needed more memory, 9 runs (296 to 301 atoms): 153 to 462 s each on 16 vCPUs (AMD EPYC, Intel Xeon).", "r²SCAN+rVV10 single point in our DFT code, with a search for lower electronic states, 7 runs (296 to 301 atoms): 164 to 346 s each on 32 vCPUs (AMD EPYC, Intel Xeon).", "r²SCAN+rVV10 relaxation of a molecule in our DFT code, with the learned potential PET-MAD choosing the steps, 2 runs (2 to 5 atoms): 19 to 29 s each on 8 vCPUs (AMD EPYC, Intel Xeon).", "r²SCAN+rVV10 single point of a molecule in our DFT code, with a search for lower electronic states, 2 runs (2 to 5 atoms): 20 to 27 s each on 8 vCPUs (AMD EPYC, Intel Xeon).", "r²SCAN+rVV10 search for saddles and their ends in our DFT code, with the learned potential PET-MAD choosing the steps (301 atoms): 3,949 s on 16 vCPUs (AMD EPYC).", "rev-vdW-DF2 single point of a molecule in our DFT code, with a search for lower electronic states, 2 runs (2 to 5 atoms): 10 to 23 s each on 8 vCPUs (AMD EPYC, Intel Xeon).", "RPBE single point of a molecule in our DFT code, with a search for lower electronic states, 2 runs (2 to 5 atoms): 6 to 13 s each on 8 vCPUs (AMD EPYC, Intel Xeon).", "HSE06-D3(BJ) single point of a molecule in our DFT code, with a search for lower electronic states, 2 runs (2 to 5 atoms): 11 to 15 s each on 8 vCPUs (AMD EPYC).", "ωB97M-V single point of a molecule in our DFT code, with a search for lower electronic states, 2 runs (2 to 5 atoms): 30 to 37 s each on 8 vCPUs (AMD EPYC).", "rev-vdW-DF2 single point in our DFT code, with a search for lower electronic states (296 atoms): 181 s on 32 vCPUs (AMD EPYC).", "RPBE single point in our DFT code, with a search for lower electronic states (296 atoms): 215 s on 16 vCPUs (AMD EPYC).", "HSE06-D3(BJ) single point in our DFT code, with a search for lower electronic states (296 atoms): 49 s on one H200.", "ωB97M-V single point in our DFT code, with a search for lower electronic states (296 atoms): 232 s on one H200.", "rev-vdW-DF2 single points on 4 structures in our DFT code, with a search for lower electronic states (301 atoms): 898 s on 32 vCPUs (AMD EPYC).", "RPBE single points on 4 structures in our DFT code, with a search for lower electronic states (301 atoms): 1,387 s on 16 vCPUs (AMD EPYC).", "HSE06-D3(BJ) single points on 4 structures in our DFT code, with a search for lower electronic states (301 atoms): 184 s on one H200.", "ωB97M-V single points on 4 structures in our DFT code, with a search for lower electronic states (301 atoms): 868 s on one H200.", "r²SCAN+rVV10 force constants by finite differences in our DFT code, 5 runs (296 to 301 atoms): 1,188 to 3,955 s each on 16 vCPUs (AMD EPYC, Intel Xeon).", "r²SCAN+rVV10 force constants by finite differences in our DFT code, 2 runs (2 to 5 atoms): 48 to 52 s each on 8 vCPUs (AMD EPYC, Intel Xeon).", "single points of a molecule or a capped cluster in HSE06-D3(BJ), ωB97M-V, r²SCAN+rVV10, in a triple-zeta basis, in our DFT code, 7 runs (2 to 19 atoms): 3 to 18 s each on 8 vCPUs (AMD EPYC).", "CCSD(T) of a molecule or a capped cluster in a triple-zeta basis, with MP2 in a quadruple-zeta one, in our DFT code, 4 runs (2 to 17 atoms): 4 to 108 s each on 8 vCPUs (AMD EPYC).", "CCSD(T) of a molecule or a capped cluster in a triple-zeta basis, with MP2 in a quadruple-zeta one, in our DFT code, 3 runs (19 atoms): 71 to 93 s each on 16 vCPUs (AMD EPYC)."]}